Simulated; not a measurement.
{"formula": "Ba5P5I3", "space_group": "C2/m", "property": "band gap", "method": {"name": "HSE06, without phonons or spin–orbit coupling, but for the values that name the coupling", "program": "dft", "known_error": "In our tests HSE06 closed several narrow gaps, of up to 0.3 eV, and an optical one of 0.75 eV. A zero can also be false where the real crystal has a lower symmetry."}, "notes": ["The calculation keeps the crystal's symmetry, so it could miss a gap that needs orbitals or charges to order, or atoms to pair."], "structure": {"cell": {"a": 42.621, "b": 4.548, "c": 9.428, "beta": 92.5}, "sites": [["Ba", "4i", 0.0413, 0, 0.3492], ["Ba", "4i", 0.0594, 0, 0.794], ["Ba", "4i", 0.2604, 0, 0.2243], ["Ba", "4i", 0.3422, 0, 0.9506], ["Ba", "4i", 0.3612, 0, 0.4155], ["P", "4i", 0.1303, 0, 0.8262], ["P", "4i", 0.1797, 0, 0.7835], ["P", "4i", 0.2093, 0, 0.9746], ["P", "4i", 0.436, 0, 0.4415], ["P", "4i", 0.4854, 0, 0.3959], ["I", "4i", 0.1245, 0, 0.2979], ["I", "4i", 0.29, 0, 0.605], ["I", "4i", 0.4494, 0, 0.932]], "relaxed_in": "r²SCAN+rVV10", "starting_structure": "a measured one from the Crystallography Open Database"}, "values": {"band_gap_eV": 0.0, "band_gap_with_spin_orbit_eV": 0.0}, "ground_state": {"method": "r²SCAN+rVV10", "program": "dft", "energy_above_hull_meV_per_atom": 0, "band_gap_eV": 0.0, "band_gap_with_spin_orbit_eV": 0.0, "magnetic_order": "none"}, "notes_on_the_results": {"notes": ["When HSE06 is made self-consistent with spin–orbit coupling, there is still no gap."]}, "run_times": {"this_property": ["HSE06 single point with band energies (26 atoms, 10 k-points, bands at 9 k-points): 8.5 min on 32 vCPUs (AMD EPYC).", "r²SCAN+SOC single point with band energies (26 atoms, 48 k-points, with a search for the band edges over many further k-points): 85 s on 16 vCPUs (AMD EPYC).", "HSE06+SOC single point with band energies (26 atoms, 10 k-points, bands at 2 k-points): 44 min on 32 vCPUs (AMD EPYC).", "r²SCAN single point (26 atoms, 15 k-points): 22 s on 4 vCPUs (AMD EPYC).", "r²SCAN single point (26 atoms, 144 k-points): 42 s on 16 vCPUs (AMD EPYC).", "r²SCAN single point with band energies (26 atoms, 75 k-points, bands at 122 k-points): 75 s on 16 vCPUs (AMD EPYC).", "Together these used 29 vCPU-hours."]}}